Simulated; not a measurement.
{"formula": "CsPbI2Br", "space_group": "Pnma", "property": "the gap in a hybrid made for molecules, with unscreened exchange at long range", "method": {"name": "a long-range corrected hybrid, starting from the crystal as relaxed in r²SCAN+rVV10", "program": "dft", "settings": {"hybrid": "LC-wPBE"}, "run_in": "LC-ωPBE", "as_run": ["The DFT code calculated the crystal as relaxed in r²SCAN+rVV10, with no atom moved, in LC-ωPBE, which has no exact exchange at short range and 100% at long range, on PBE."], "in_general": "CAM-B3LYP (Yanai et al., 2004) and LC-ωPBE (Vydrov and Scuseria, 2006) lack a crystal's screening. Spin–orbit coupling and zero-point motion are left out. Allowing for those, in our tests CAM-B3LYP's gaps were 1 to 3 eV too wide in semiconductors and main-group oxides, and LC-ωPBE's 4 to 5, reaching 5 and 7 with partly filled d shells. CAM-B3LYP was within about 1 eV in alkali halides and alkaline-earth fluorides. The DFT code gives the levels and the moments. Our own scripts find the band edges, taking levels between the k-mesh's points from a like hybrid of shorter range.", "caveats": ["Spin–orbit coupling, which is left out, may narrow this gap. In our tests on 186 insulators with lead, pooled over methods from PBE and r²SCAN to hybrids and G₀W₀, it took 0.3 eV off the gap in the median, and up to 1.4.", "The real perovskite has I and Br mixed. This is an ordered model of it."]}, "notes": ["The DFT code calculated the crystal as relaxed in r²SCAN+rVV10, with no atom moved, in LC-ωPBE, which has no exact exchange at short range and 100% at long range, on PBE."], "values": {"band_gap_by_LC-ωPBE_in_eV": 6.44}, "structure": {"cell": {"a": 8.96, "b": 11.59, "c": 8.555}, "sites": [["Cs", "4c", 0.0803, 0.25, 0.5038], ["Pb", "4a", 0, 0, 0], ["I", "8d", 0.2025, 0.5485, 0.6979], ["Br", "4c", 0.4802, 0.25, 0.5877]], "relaxed_in": "r²SCAN+rVV10", "starting_structure": "a guess, made by putting Br on a third of the I sites of the black orthorhombic CsPbI3 from the Crystallography Open Database"}, "notes_on_the_results": {"notes": ["Band gap (LC-ωPBE): 6.44 eV, direct, at Γ. Spin–orbit coupling, which is left out, may narrow this gap. In our tests on 186 insulators with lead, pooled over methods from PBE and r²SCAN to hybrids and G₀W₀, it took 0.3 eV off the gap in the median, and up to 1.4. r²SCAN+rVV10's own gap is 2.13 eV, and direct."]}, "run_times": {"this_calculation": ["LC-ωPBE single point (20 atoms, 12 k-points): 5.5 min on 32 vCPUs (AMD EPYC).", "The DFT code, double-range-separated hybrid single point with band energies (20 atoms, 12 k-points, bands at 2 k-points): 3.0 min on 32 vCPUs (AMD EPYC).", "Together these used 4.5 vCPU-hours."]}}